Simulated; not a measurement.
{"film": "CoSi2", "face": "CoSi₂(110)", "precursor": "Co2(CO)8", "co_reactants": ["Si2Cl6", "H2"], "about": "A calculated cycle of thermal atomic layer deposition (ALD), in growth on one face of the film itself, so it says nothing of nucleation on another material. Its values are calculated, and use a measurement only where they say so. The precursor and the process may never have been tried, and volatility wasn't calculated. * marks an adsorbed species, (g) a gas and (s) a solid. Formulas show which atoms are joined, and no multiple bonds.", "caveat": "In rev-vdW-DF2's tests of this slab with Cl, CO and an adatom, a finer k-mesh than the energies' moved an energy of adsorption by up to 0.03 eV (1.8%), a wider cell (where the site was the same) by 0.02 eV (1.3%), and more held layers by 0.03 eV (1.8%), where the percentages are of those energies' mean size.", "series": ["Thermal ALD on CoSi₂(110) with Si2Cl6 and then H2, in which the metal's precursor changes", "Thermal ALD on CoSi₂(110) from Co2(CO)8, in which the co-reactant changes", "Thermal ALD from Co2(CO)8 and Si2Cl6 and then H2, in which the film or its face changes"], "conditions": "Co2(CO)8 at 10 Pa for 2 s, then Si2Cl6 at 100 Pa for 10 s, then H2 at 100 Pa for 10 s, each followed by 5 s in vacuum. Single Co(CO)4 units are in equilibrium with larger molecules, which are taken to land as such units with no barrier.", "method": {"slab": "The slab was cut from the crystal at rev-vdW-DF2's lattice (a = 5.349 Å), and is 7.6 Å thick, with its lowest 60% of atoms held and Co and Si outermost. In rev-vdW-DF2 its surface energy is 16% above that of the lowest face that was tried, (111), at chemical potentials midway between those of the film's equilibria with its two neighbouring solids.", "dft": "Plane-wave PAW DFT in our DFT code. Each adsorbed fragment and each step was calculated alone on a slab about 11 to 14 Å wide. Learned potentials proposed poses and paths, and rev-vdW-DF2 gave the structures and the adsorbates' harmonic vibrations. r²SCAN+rVV10, optB88-vdW and RPBE are single points on those. optB88-vdW is close kin to rev-vdW-DF2, so their agreement shows little. RPBE has no dispersion, and can leave a molecule unbound on those structures, which acts as a false barrier to its landing, so its kinetics means little for bulky precursors.", "network": "The steps were listed by rule: the loss of each ligand, the scissions of small fragments, chosen transfers of H and of ligands, and the ways to volatile products. A step outside that list may be faster. A metal complex or silane that any of our cycles doses is taken only in the pose in which it lands, even where a step makes it on the face. Some have a form that is lower by 0.2 to about 2 eV, so such a step can be far too slow. No step here joins C* to C2*, which can matter. ", "rates": "Harmonic transition-state theory, on the adsorbates' own modes less a saddle's lowest, with those under 50 cm⁻¹ raised to that, and ideal gases with their full entropy. There's no tunnelling, and equivalent paths count once. Diffusion and a molecule's landing in its adsorbed state are assumed to have no barrier. An atom joins or leaves a solid, with no barrier, as a bare adatom. On a flat face a lone one usually lies well above the solid, so the last ligand may leave more easily at a real step or island. A metal atom can also do so with one of the face's O, as at a kink, and in a further run with one halogen. Either can give etching, which may or may not be real. Where DFT's layers of a compound film's own elements, or of Al or Zn, gather into islands, atoms also pass straight between those and the solids, which can speed etching as well as growth, though a step's values are a lone adatom's. Other atoms first have to leave theirs.", "simulation": "Our own mean-field rate equations, with 15 sites a nm² and nothing fitted to measurements, ran from the clean face for up to 100 cycles. Residues can go on building up for thousands, so even a growth that isn't marked as still changing may later fall, or stop. By-products never return, one with a metal, Si or B but no C or H leaves no faster than its vapour pressure in that functional allows (where it isn't also a reactant, and the calculated solids and 100 Pa of O2 can make it up; RPBE's is often many powers of ten above the others', and can give false etching), and the face keeps its structure. In a cycle, residues stay on top and block the face, and a solid that their chemical potentials favour is only noted. The precursor was also run by itself, on the steps that all its cycles on this face share, and once more with its metal's carbides, nitrides, oxides and phosphides free to grow and one atomic layer of the film within reach. Any carbon of its own can also become graphite, with no barrier, in a third such run, and in no other. In those three its own O, and its N except on a nitride, are crowded as its other fragments are. No other solid has a surface of its own, so the model can miss the growth of an oxide that ends a real window. The cycles ended sooner only where they repeated exactly, or were very slow to integrate. Any others are marked as still changing if their deposit varied by over 5% plus 0.005 atoms a nm² in the last 30, unless they swing. A swing's mean can depend on the time steps. The metal and each calculated compound of the film's two elements can grow, with no barrier to nucleation or to mixing, though a bare metal atom reaches a compound only through its pure solid, and one atomic layer of the earlier film can react in each cycle, or in the whole of a reactant's run by itself. Many windows rest on that depth. Si or B that nothing takes up stays adsorbed, so its dose limits itself by assumption. Bare foreign adatoms that are under 1e-20 a site name no solid, unless the face also holds islands of them, or bare carbon chains.", "crowding": "A fragment's binding weakens as in DFT's layers of it, or of one with the same two or more atoms other than H, and steeply beyond the densest, which a small cell can make too sharp for a large ligand. Any other, and NH3, is raised by the layer's spreading pressure times its van der Waals footprint, and if it's volatile by at most its binding. Any attraction in DFT's layers is left out, unless single atoms gather into islands. A gas with a calculated vapour pressure counts as volatile above 1e-4 Pa, a sharp switch that can itself start or stop the growth. Only this cycle's own layers lend their curves, so another cycle on this face may crowd the same fragment differently. A molecule that may lie on top of the layer takes almost no room, so one that evaporates slowly can pile up past a layer. A metal complex's saddle is raised as its reactants are, and any other by the mean of its two sides. There are no hydrogen bonds between unlike species, so NH3 and H2O are hindered too much. In 5678 of our rev-vdW-DF2 calculations of a fragment or a saddle in a layer of another, made after this rule was chosen, the mean rise was 0.52 eV, and 0.80 eV by this rule, whose mean error was 0.50 eV (77% of the rises' mean size). 40% of those layers were of O, CO, Cl or F, and 75% on pure metals. A full layer can jam, since a step's products need their whole size in it, which can give a false lack of growth. Growth can be very sensitive to those sizes: making one residue 7% smaller cut one cycle's a hundredfold, and giving fragments that differ only in H their own sizes, in place of one, moved some onsets by over 200 K, in several functionals alike. The model also assumes that H crowds only H, that bare metal atoms crowd only each other, that a co-reactant's own O, N, halogen, Si, B, Al or Zn species crowd only each other (but for O beside a halide or oxide precursor), and that all the rest crowd each other. In DFT's layers those groups do crowd each other. The assumption stands in for a real layer's defects and for reactions on top of it, so the groups' amounts can add up to more than a real face holds. One further run has a single group."}, "checks_against_measurements": ["This model missed our pass mark against published processes (70% of each outcome right, and temperatures within 50 K, better than guessing their median and 75% in order). So did an earlier version, whose cases guided its changes. It ran at its own doses, on flat faces, and is fitted to no case, but wasn't built blind to any. Growth counted, self-limited or not, at any temperature that the paper tried, unless one foreign solid stayed favoured. The figures are rev-vdW-DF2's. Its new cases are too few for a pass. Of 6 processes that grew the metal, it grew it in 3, but all of those are just old cases with one more dose. In 6 that grew an oxide or a nitride, it grew no metal, but nothing else either. For 7 precursors, its temperatures of decomposition were a mean 219 K from the published ones (42% of the absolute temperature; +162 K with its sign), or 120 K (23%; +40 K) if their carbon can become graphite, against 85 K for guessing their median. Many of the published ones are only upper bounds, and one is disputed. On the old cases, which are no test of the changes, it grew the metal in 19 of the 24 that did (RPBE in 4, and rev-vdW-DF2 in 2 if every adsorbate crowds every other), and wrongly in 3 of the 11 that didn't. It was off by 78 K (16%; +58 K) in 18 lowest reported temperatures of growth, against 47 K for guessing, and by 267 K (50%; +255 K) in 8 of decomposition, or 126 K (24%; +37 K) with graphite, against 86 K. Temperatures outside 50 to 650 °C count as those ends, and without graphite 9 of the 15 precursors didn't decompose below 650 °C. Most of the processes that grew the metal burn the ligands of Ru, Rh or Ir, and none confirms the model's growth from a chloride, or of a silicide or an aluminide.", "The model also missed our pass mark on published processes for Co, Cu, Ni, Pt, W and four nitrides, with no silicide or aluminide among them. They were listed beforehand, but the model was then changed after runs on closely related cycles, and a few weren't calculated. In rev-vdW-DF2 it grew the metal in 13 of 15 that did (7 if every adsorbate crowds every other, and 4 in RPBE), though two of those were only a Cu precursor's own decomposition. The count stayed at 13 until more of nitrogen's steps were added, which made it 14, but that came after these results had been seen, so the gain is no test. It grew the metal in just 2 of 12 more that had been set aside as poorer tests. It grew a conducting nitride in 2 of 10 that did, and only from 450 °C. Of 28 that gave an oxide, another nitride or nothing, it wrongly grew the conductor in 11 (4 with that crowding), and nothing in 14. With O₂ or O₃ as the only co-reactant, all 12 processes of Co, Cu, Ni and W really gave oxides, but it gave the metal in 7. It was off by a mean 122 K (23% of the absolute temperature; +89 K with its sign) in 11 lowest reported temperatures of growth, most of all on the nitrides, against 79 K for guessing their median. In 11 temperatures of decomposition, many only bounds and none on Cu or Ni, it was off by 264 K (51%; +264 K), or 135 K (26%; +84 K) with graphite, against 66 K. Those figures count as 650 °C the 2 that didn't grow below that, and the 7 that didn't decompose (1 with graphite).", "Against the tabulated enthalpies of 26 whole reactions of 12 precursors (halides, carbonyls and RuO₄), for each molecule of precursor, the mean absolute error was 1.57 eV (47% of the mean size) in rev-vdW-DF2, 1.59 (47%) in r²SCAN+rVV10, 1.94 (57%) in optB88-vdW and 1.76 (52%) in RPBE. Every one was too far uphill in every method, so the methods' spread doesn't show this error. VASP repeated three of them in all but RPBE, and was a further 0.05 to 0.36 eV uphill (2% to 13% of the error). In rev-vdW-DF2, 93 differences between them of over 0.3 eV (5.1 on average) were 15% off, and 95% had the right sign. So rev-vdW-DF2 missed our pass mark (0.5 eV and 15%). For 3 that burn two precursors' ligands, the mean absolute error was 5.53 eV (8.9% of the mean size) in rev-vdW-DF2, 4.46 (7.1%) in r²SCAN+rVV10, 5.67 (9.1%) in optB88-vdW and 4.88 (7.8%) in RPBE. So rev-vdW-DF2 missed our pass mark (the same).", "Against 15 barriers of small molecules on Ru, Rh, Ir and NiAl, derived from measurements (three are those of functionals that match molecular beams, one of them RPBE), the mean absolute error was 0.41 eV (46% of the mean size) in rev-vdW-DF2, 0.50 (55%) in r²SCAN+rVV10, 0.35 (39%) in optB88-vdW and 0.16 (18%) in RPBE. On average rev-vdW-DF2 put the 7 from the gas 0.56 eV (77%) too low, the 5 splittings on the surface 0.29 eV (31%) too low and the 3 recombinations 0.28 eV (22%) too high. In rev-vdW-DF2, 29 differences between them of over 0.2 eV (0.87 on average) were 58% off, and 86% had the right sign. So rev-vdW-DF2 missed our pass mark (0.2 eV and 25%, with differences under 50% off and 85% right in sign). RPBE met it. Trends between faces are barely tested. No measured case had a halogen, a precursor or a large ligand, or was on Mo or a silicide.", "Against 9 binding energies of H, O and small molecules on Ru, Rh and Ir, derived from measurements, the mean absolute error was 0.33 eV (29% of the mean size) in rev-vdW-DF2, 0.49 (43%) in r²SCAN+rVV10, 0.33 (29%) in optB88-vdW and 0.29 (25%) in RPBE. In rev-vdW-DF2, all of them were too strong. RPBE's error is mostly that of NH₃ and two alkanes, which it binds too weakly or not at all. In rev-vdW-DF2, 7 differences between them of over 0.2 eV (0.61 on average) were 25% off, and 100% had the right sign. So rev-vdW-DF2 missed our pass mark (0.2 eV and 25%, with differences under 50% off and 85% right in sign). Trends between faces are barely tested. No measured case had a halogen, a precursor or a large ligand, or was on Mo or a compound."], "this_network": {"fragments": 59, "steps": {"with a saddle": 83, "with no saddle on their lowest proposed path": 2, "dropped, since a fragment of theirs falls apart by itself": 2}, "layers": 16}, "how_steps_are_given": "Each functional's list is the reaction energy and the barrier (electronic, in eV), and log10 of the rate constant per second at 200, 300 and 400 °C. All are for the bare face, and count from reactants that lie apart, so crowding changes them. A rate is the constant times each reactant's coverage, and a landing's is for one site at its dose's pressure. The bonds and the prefactor are rev-vdW-DF2's, and the prefactor goes with the electronic barrier at 300 °C. The lists of fastest steps rank only scissions, chosen transfers and desorption, and not additions or most other reverse steps, which may be faster.", "cycle": {"simulation": "rev-vdW-DF2's at 225 °C", "outcome": "unlimited growth, off the film's composition, with solid C favoured", "its last cycle's balance for each Co atom, to two figures, without traces but with side reactions, which an endless supply of gas can make huge": "Co(CO)4(g) → Co(s) + 4 CO(g)", "route": "One closed route along that cycle's net flows, for one unit of Co. Others run beside it, so its net reaction needn't be the balance. On balance this route takes up no Si2Cl6 and H2.", "net": {"reaction": "Co(CO)4(g) → Co(s) + 4 CO(g)", "electronic energy, and free energy at 200, 300 and 400 °C with each gas at 1 bar, in eV": {"rev-vdW-DF2": [2.36, 0.28, -0.11, -0.5], "r²SCAN+rVV10": [2.46, 0.37, -0.02, -0.41], "optB88-vdW": [2.31, 0.22, -0.17, -0.56], "RPBE": [2.2, 0.11, -0.28, -0.67]}, "agreement": "The functionals agree on the sign at 300 °C, where they differ by up to 0.26 eV, or 179% of its mean size.", "by_other_methods": {"about": "Enthalpy at 298 K, partly from measurement. The gases and the solid's free atoms are in each method, in Gaussians, with rev-vdW-DF2's vibrations. The atoms condense by their elements' measured enthalpies of sublimation (CRC Handbook, 2000), and a compound forms from its elements in rev-vdW-DF2. It has no spin–orbit coupling, whose lowering of a heavy atom would put deposition further downhill. No rate or simulation uses it. Against the tabulated enthalpies of 12 reductions of gaseous halides and oxides by H₂, the mean absolute error was 0.46 eV (20% of the mean size) in ωB97M-V, 0.55 (23%) in ωB97M(2) and 0.35 (15%) in CCSD(T). So ωB97M-V missed our pass mark (0.5 eV and 15%). On the 26 reactions by which the slabs' methods were checked, the mean absolute error was 0.72 eV (21% of the mean size) in ωB97M-V, 0.85 (25%) in ωB97M(2) and 0.32 (9.4%) in CCSD(T). On the 3 that burn ligands, the mean absolute error was 1.68 eV (2.7% of the mean size) in ωB97M-V, 1.68 (2.7%) in ωB97M(2) and 0.32 (2.1%) in CCSD(T) (on the 1 that gave a value). No scored case had Rh or Ir. The double hybrid ωB97M(2) can break down on Ni and Co complexes: it gives 4.0 eV for Ni(CO)4 → Ni + 4 CO, over twice CCSD(T)'s 1.9. No scored case had Co.", "enthalpy_at_25_°C_eV": {"ωB97M-V": 0.01, "ωB97M(2)": 2.95}}}, "doses": [{"dose": "Co2(CO)8", "sum": "Co(CO)4(g) → Co(s) + 4 CO(g)", "steps": [{"step": "Co(CO)4(g) → Co(CO)4*", "rev-vdW-DF2": [-1.82, 0.0, 2.8, 3.7, 3.7], "r²SCAN+rVV10": [-2.02, 0.0, 3.7, 3.7, 3.7], "optB88-vdW": [-1.77, 0.0, 3.1, 3.7, 3.7], "RPBE": [-0.4, 0.0, 1.3, 0.7, 0.4]}, {"step": "Co(CO)4* → Co(CO)3* + CO*", "rev-vdW-DF2": [-2.02, 0.0, 13.0, 13.1, 13.1], "r²SCAN+rVV10": [-2.07, 0.0, 13.0, 13.1, 13.1], "optB88-vdW": [-2.01, 0.0, 13.0, 13.1, 13.1], "RPBE": [-2.28, 0.0, 13.0, 13.1, 13.1], "bonds_at_the_saddle": "Co–C 3.75 Å", "log10_prefactor": 13.1}, {"step": "Co(CO)3* → Co(CO)2* + CO*", "rev-vdW-DF2": [-0.3, 0.31, 9.8, 10.4, 10.8], "r²SCAN+rVV10": [-0.3, 0.44, 8.4, 9.2, 9.7], "optB88-vdW": [-0.36, 0.28, 10.1, 10.6, 10.9], "RPBE": [-0.39, 0.3, 9.9, 10.4, 10.8], "bonds_at_the_saddle": "Co–C 2.16 Å", "log10_prefactor": 13.1}, {"step": "Co(CO)2* → Co(CO)* + CO*", "note": "Its lowest proposed path had no saddle. Any further barrier is the height of a pose on that path over the lowest one.", "rev-vdW-DF2": [-1.37, 0.12, 12.2, 12.5, 12.7], "r²SCAN+rVV10": [-1.51, 0.19, 11.4, 11.8, 12.1], "optB88-vdW": [-1.23, 0.22, 11.1, 11.6, 11.9], "RPBE": [-1.32, 0.22, 11.1, 11.6, 12.0], "log10_prefactor": 13.5}, {"step": "Co(CO)* → Co* + CO*", "rev-vdW-DF2": [-0.18, 0.56, 6.8, 7.8, 8.5], "r²SCAN+rVV10": [-0.1, 0.66, 5.8, 7.0, 7.8], "optB88-vdW": [-0.23, 0.59, 6.5, 7.6, 8.3], "RPBE": [-0.23, 0.62, 6.2, 7.3, 8.1], "bonds_at_the_saddle": "Co–C 2.11 Å", "log10_prefactor": 12.7}, {"step": "CO* → CO(g)", "times": "4", "rev-vdW-DF2": [1.72, 1.72, -1.8, 1.2, 3.3], "r²SCAN+rVV10": [1.85, 1.85, -3.2, 0.1, 2.4], "optB88-vdW": [1.71, 1.71, -1.7, 1.3, 3.4], "RPBE": [1.39, 1.39, 1.7, 4.1, 5.8], "log10_prefactor": 16.3}, {"step": "Co* → Co(s)", "reaction_energy_eV": {"rev-vdW-DF2": 1.18, "r²SCAN+rVV10": 1.08, "optB88-vdW": 1.07, "RPBE": 1.26}}]}]}, "competing_reactions": {"fastest_steps_of_each_reactant_and_ligand": {"Co(CO)4*": [{"step": "Co(CO)4* → Co(CO)3* + CO*", "values": "as above"}, {"step": "Co(CO)4* → Co(CO)4(g)", "rev-vdW-DF2": [1.82, 1.82, 0.3, 3.6, 5.8], "r²SCAN+rVV10": [2.02, 2.02, -1.8, 1.8, 4.3], "optB88-vdW": [1.77, 1.77, 0.9, 4.0, 6.2], "RPBE": [0.4, 0.4, 13.0, 13.1, 13.1], "log10_prefactor": 19.6}], "Si2Cl6*": [{"step": "Si2Cl6* → Si2Cl6(g)", "rev-vdW-DF2": [0.58, 0.58, 11.5, 12.4, 12.9], "r²SCAN+rVV10": [0.68, 0.68, 10.5, 11.5, 12.2], "optB88-vdW": [0.75, 0.75, 9.7, 10.9, 11.7], "RPBE": [-0.61, 0.0, 13.0, 13.1, 13.1], "log10_prefactor": 17.5}, {"step": "Si2Cl6* → SiCl2SiCl3* + Cl*", "note": "Its top is the highest of several saddles.", "rev-vdW-DF2": [-1.22, 0.36, 8.4, 9.0, 9.5], "r²SCAN+rVV10": [-1.34, 0.43, 7.6, 8.4, 8.9], "optB88-vdW": [-1.11, 0.42, 7.8, 8.5, 9.1], "RPBE": [-0.83, 0.66, 5.2, 6.4, 7.2], "bonds_at_the_saddle": "Cl–Si 2.17 Å", "log10_prefactor": 12.2}, {"step": "Si2Cl6* → 2 SiCl3*", "note": "Its top is the highest of several saddles.", "rev-vdW-DF2": [-1.6, 0.36, 8.3, 9.0, 9.4], "r²SCAN+rVV10": [-1.75, 0.44, 7.5, 8.3, 8.8], "optB88-vdW": [-1.42, 0.42, 7.7, 8.4, 9.0], "RPBE": [-1.22, 0.67, 5.0, 6.2, 7.1], "bonds_at_the_saddle": "Si–Si 2.40 Å", "log10_prefactor": 12.1}], "H2*": [{"step": "H2* → 2 H*", "rev-vdW-DF2": [-0.13, 0.21, 12.0, 12.3, 12.5], "r²SCAN+rVV10": [-0.29, 0.2, 12.2, 12.5, 12.7], "optB88-vdW": [-0.09, 0.25, 11.7, 12.0, 12.3], "RPBE": [-0.07, 0.24, 11.8, 12.1, 12.3], "bonds_at_the_saddle": "H–H 1.38 Å", "log10_prefactor": 14.2}, {"step": "H2* → H2(g)", "rev-vdW-DF2": [0.39, 0.39, 11.3, 11.8, 12.2], "r²SCAN+rVV10": [0.52, 0.52, 9.9, 10.7, 11.2], "optB88-vdW": [0.36, 0.36, 11.6, 12.1, 12.4], "RPBE": [0.22, 0.22, 13.0, 13.1, 13.1], "log10_prefactor": 15.3}], "CO*": [{"step": "CO* → CO(g)", "values": "as above"}, {"step": "CO* → C* + O*", "rev-vdW-DF2": [-0.12, 2.06, -9.5, -5.8, -3.2], "r²SCAN+rVV10": [-0.36, 2.14, -10.3, -6.5, -3.8], "optB88-vdW": [-0.15, 2.07, -9.5, -5.8, -3.2], "RPBE": [0.16, 2.39, -13.0, -8.6, -5.6], "bonds_at_the_saddle": "C–O 1.78 Å", "log10_prefactor": 12.4}]}, "the_precursor_alone": {"about": "One dose and purge of the precursor on the clean face at 400 °C, in rev-vdW-DF2's simulation.", "gases_given_off_less_taken_up_per_nm2": {"CO(g)": 320, "Co(CO)4(g)": -82}, "left_on_each_nm2": {"Co(CO)*": 5.5, "Co*": 5.0}, "one_of_its_routes": "Co(CO)4(g) → Co(s) + 4 CO(g)", "steps": [{"step": "Co(CO)4(g) → Co(CO)4*", "values": "as above"}, {"step": "Co(CO)4* → Co(CO)3* + CO*", "values": "as above"}, {"step": "Co(CO)3* → Co(CO)2* + CO*", "values": "as above"}, {"step": "Co(CO)2* → Co(CO)* + CO*", "values": "as above"}, {"step": "Co(CO)* → Co* + CO*", "values": "as above"}, {"step": "CO* → CO(g)", "times": "4", "values": "as above"}, {"step": "Co* → Co(s)", "values": "as above"}]}, "by_thermodynamics": {"about": "Each reactant's most favourable overall reaction by itself or with the film, whatever its rate, among the calculated solids and this network's gases, by rev-vdW-DF2's free energy at 300 °C.", "Co2(CO)8": {"reaction": "7 CoSi2(s) + Co(CO)4(g) → 8 CoSi(s) + 2 SiO2(s) + 4 SiC(s)", "electronic energy, and free energy at 200, 300 and 400 °C with each gas at 1 bar, in eV": {"rev-vdW-DF2": [-14.39, -12.35, -11.95, -11.54], "r²SCAN+rVV10": [-15.42, -13.38, -12.98, -12.57], "optB88-vdW": [-14.68, -12.64, -12.24, -11.83], "RPBE": [-11.24, -9.2, -8.8, -8.38]}, "agreement": "The functionals agree on the sign at 300 °C, where they differ by up to 4.18 eV, or 36% of its mean size."}, "Si2Cl6": {"reaction": "Si2Cl6(g) → 1/2 Si(s) + 3/2 SiCl4(g)", "electronic energy, and free energy at 200, 300 and 400 °C with each gas at 1 bar, in eV": {"rev-vdW-DF2": [-0.11, -0.37, -0.41, -0.46], "r²SCAN+rVV10": [-0.16, -0.42, -0.46, -0.51], "optB88-vdW": [-0.07, -0.33, -0.38, -0.42], "RPBE": [-0.11, -0.38, -0.42, -0.47]}, "agreement": "The functionals agree on the sign at 300 °C, where they differ by up to 0.08 eV, or 19% of its mean size."}, "H2": "none"}, "decomposition_in_the_gas": {"method": "Single points in Gaussian bases in our DFT code, on PBE0-D3(BJ) structures, for the single steps that a search with the learned potential OrbMol-v2 found likeliest. Saddles have transition-state theory's rates, and bonds that break without one a ceiling, from rejoining at every collision. The rates are for 10 Pa of the vapour in 100 Pa of N2, and are forward ones alone, so less is lost where the products rejoin. Surfaces, chains and routes of several steps aren't counted, and can be far faster. Against 5 measured rates of silanes' and aluminium alkyls' eliminations at high pressure, the rates were off by a mean factor of 18.1 in ωB97M-V, 19.8 in PBE0-D3(BJ) and 86.0 in r²SCAN-D4. As free-energy barriers, in ωB97M-V, 8 differences between them of over 0.2 eV (0.68 on average) were 29% off, and 100% had the right sign. So ωB97M-V missed our pass mark (tenfold, with differences under 50% off and 85% right in sign). No transition metal's rate was checked, nor the slowing at low pressure. These rates aren't in the simulation.", "Co2(CO)8": {"fastest_at_400_°C": "Co(CO)4 → Co(CO)3 + CO", "doubts": ["Some of these results are doubtful; see the notes after them."], "log10 of a ceiling on the calculated channels' forward rate per second at 200, 300 and 400 °C": {"ωB97M-V": [3.9, 5.0, 5.7], "PBE0-D3(BJ)": [2.6, 4.2, 5.1], "r²SCAN-D4": [4.0, 2.8, 4.0], "ωB97M(2)": [-4.2, -0.1, 2.8], "CCSD(T)": [4.8, 3.4, 4.5]}, "note": "The rate also counts the bridged molecule's own channels, which fade as it splits, so it can fall with temperature.", "notes_on_the_results": {"doubts": ["ωB97M-V's energy of Co(CO)4 → Co(CO)3 + CO is 36 kJ/mol below CCSD(T)'s 147 (both electronic), so the main value is unsure.", "The energy of Co(CO)4 → Co(CO)3 + CO by ωB97M(2) lies 40 kJ/mol outside the other functionals' 111 to 160 (all electronic). Either side may be wrong."]}}, "Si2Cl6": {"fastest_at_400_°C": "Si2Cl6 → SiCl4 + SiCl2", "log10 of the calculated channels' forward rate per second at 200, 300 and 400 °C": {"ωB97M-V": [-7.2, -3.5, -1.0], "PBE0-D3(BJ)": [-7.7, -3.9, -1.3], "r²SCAN-D4": [-7.7, -4.0, -1.3], "ωB97M(2)": [-8.3, -4.4, -1.7], "CCSD(T)": [-8.8, -4.8, -2.1]}}, "H2": {"fastest_at_400_°C": "H2 → 2 H", "log10 of a ceiling on the calculated channels' forward rate per second at 200, 300 and 400 °C": {"ωB97M-V": [-39.8, -31.6, -25.8], "PBE0-D3(BJ)": [-38.0, -30.1, -24.5], "r²SCAN-D4": [-39.4, -31.3, -25.6], "ωB97M(2)": [-39.8, -31.6, -25.8], "CCSD(T)": [-40.2, -31.9, -26.1]}}}}, "simulated_growth": {"about": "Simulated every 25 °C. Growth is the metal's atoms a nm² in the last cycle, and counts from 0.15. It's unlimited, as in chemical vapour deposition, if it's over 30 or if a dose of the precursor by itself still deposits over a quarter as much after 200 to 1,900 s of it, on the shared steps, which lack any traps or routes that this cycle's add. That deposit may then still be changing, by tenfold or more. What one reactant deposits otherwise is named at about that share, and etching is a net loss of the metal. Such rates assume an endless supply of gas. Self-limited growth needn't be saturated, since the cycle may clear the residues that stop a reactant by itself. A window is where growth is self-limited, the metal's share of the deposit is within 9 at.% of the film's, the precursor doesn't go on depositing with its residues, and no foreign solid is named. One is named only if it's favoured at the end of every dose (in unlimited growth, of the precursor's), among the elements and the incomplete set of compounds, nearly all binary, that were calculated. The face also has to hold over one atom a nm² of each of its foreign elements, even if only in whole ligands, so a solid may be favoured within a window too. Of several, the one that gains most for each of its atoms is named, though another may be more stable. All four functionals put every checked deposition from a halide, a carbonyl or RuO4 too far uphill, by about half of its enthalpy's mean size, so a lack of growth, or etching, may be false even where they agree.", "doubt": "Any metal from the precursor by itself grows at this compound face's rates, though it would soon cover the face, so such growth may be false. The precursor's carbon has no sink in the model's main runs, so any that stays shuts the face, and limits the growth by assumption. A lack of deposition by the precursor alone, or a window's upper end, is therefore no sign that it's stable. In the other limit, if its carbon can also become graphite with no barrier, which may be too easy, the precursor alone first goes on depositing at 225 °C in rev-vdW-DF2. Only bare C atoms and chains become graphite, so any other fragments can jam the face, and delay that by over 100 K.", "rev-vdW-DF2": {"outcomes": {"50 °C": "no growth of CoSi2, with solid SiO2 favoured", "75 to 200 °C": "no growth of CoSi2", "225 to 650 °C": "unlimited growth, off the film's composition, with solid C favoured"}, "°C": [100, 150, 200, 250, 300, 350, 400], "Co in a cycle": [0, 0.03, 0.13, 1.2, 5.4, 19, 58], "Si in a cycle": [0, 0, 0, 0, 0, 0, 0.028], "Co from the precursor alone, with no sink for its carbon": [0, 0.03, 0.13, 1.2, 5.4, 19, 58], "Co from the precursor alone, if its residues can form solids, and its carbon graphite, with no barrier": [0, 0.03, 0.13, 1.2, 5.4, 19, 58], "still_changing_in_the_last_cycle": "50 to 75 °C", "earlier_cycles_that_did_grow_where_the_last_doesn't,_if_ten_or_more": {"200 °C": 18}, "C left in broken ligands by its first dose": [0, 0, 0, 0, 0, 0, 0], "at_200_°C_where_the_cycles_give_no_growth": {"left_on_each_nm2": {"Co(CO)*": 5.6, "Co*": 5.0, "CoCl*": 5.0}, "most_limiting_step": "CO* → CO(g), in the dose and purge of Co2(CO)8. Its barrier on the bare face is 1.72 eV. Made ten times faster both ways, it raises the growth a few cycles later from 0.13 to 0.29, the most of 6 tried that pile up no residue. Over the last 20 of 200 more cycles the mean growth is 0.29 with that haste, and 0.13 without."}}, "r²SCAN+rVV10": {"outcomes": {"50 °C": "no growth of CoSi2, with solid SiO2 favoured", "75 to 150 °C": "no growth of CoSi2", "175 to 200 °C": "unlimited growth, off the film's composition", "225 to 650 °C": "unlimited growth, off the film's composition, with solid C favoured"}, "°C": [100, 150, 200, 250, 300, 350, 400], "Co in a cycle": [0, 0.12, 0.82, 2.6, 7.8, 24, 71], "Si in a cycle": [0, 0, 0, 0, 0, 0.0083, 0.053], "Co from the precursor alone, with no sink for its carbon": [0.0096, 0.12, 0.82, 2.6, 7.8, 24, 71], "Co from the precursor alone, if its residues can form solids, and its carbon graphite, with no barrier": [0.0096, 0.12, 0.82, 2.6, 7.8, 24, 71], "still_changing_in_the_last_cycle": "50 to 75 °C", "earlier_cycles_that_did_grow_where_the_last_doesn't,_if_ten_or_more": {"75 °C": 13, "150 °C": 37}, "C left in broken ligands by its first dose": [0, 0, 0, 0, 0, 0, 0], "at_150_°C_where_the_cycles_give_no_growth": {"left_on_each_nm2": {"Co(CO)*": 5.6, "Co*": 5.0, "CoCl*": 5.0}, "most_limiting_step": "Co(CO)4(g) → Co(CO)4*, in the dose and purge of Co2(CO)8. Its barrier on the bare face is 0.00 eV. Made ten times faster both ways, it raises the growth a few cycles later from 0.12 to 0.25, the most of 6 tried that pile up no residue. Over the last 20 of 200 more cycles the mean growth is 0.24 with that haste, and 0.12 without."}}, "optB88-vdW": {"outcomes": {"50 °C": "no growth of CoSi2, with solid SiO2 favoured", "75 to 150 °C": "no growth of CoSi2", "175 to 650 °C": "unlimited growth, off the film's composition, with solid C favoured"}, "°C": [100, 150, 200, 250, 300, 350, 400], "Co in a cycle": [0.0092, 0.046, 0.67, 5.1, 21, 75, 240], "Si in a cycle": [0, 0, 0, 0, 0, 0.028, 0.17], "Co from the precursor alone, with no sink for its carbon": [0.0088, 0.044, 0.67, 5.1, 21, 75, 240], "Co from the precursor alone, if its residues can form solids, and its carbon graphite, with no barrier": [0.0088, 0.044, 0.67, 5.1, 21, 75, 240], "still_changing_in_the_last_cycle": "50 °C", "earlier_cycles_that_did_grow_where_the_last_doesn't,_if_ten_or_more": {"50 °C": 10, "150 °C": 30}, "C left in broken ligands by its first dose": [0, 0, 0, 0, 0, 0, 0], "at_150_°C_where_the_cycles_give_no_growth": {"left_on_each_nm2": {"Co(CO)*": 5.6, "Co*": 5.0, "CoCl*": 5.0}, "most_limiting_step": "CO* → CO(g), in the dose and purge of Co2(CO)8. Its barrier on the bare face is 1.71 eV. Made ten times faster both ways, it raises the growth a few cycles later from 0.046 to 0.1, the most of 6 tried that pile up no residue. Over the last 20 of 200 more cycles the mean growth is 0.1 with that haste, and 0.045 without."}}, "RPBE": {"outcomes": {"50 to 100 °C": "no growth of CoSi2", "125 °C": "no growth of CoSi2, with solid C favoured", "150 to 325 °C": "no growth of CoSi2", "350 °C": "unlimited growth, off the film's composition, with solid C favoured", "375 to 650 °C": "unlimited growth, off the film's composition"}, "°C": [100, 150, 200, 250, 300, 350, 400], "Co in a cycle": [0.015, 0.019, 0.025, 0.033, 0.049, 0.28, 1.1], "Si in a cycle": [0, 0, 0, 0, 0, 0, 0], "Co from the precursor alone, with no sink for its carbon": [0.015, 0.019, 0.024, 0.03, 0.042, 0.12, 0.61], "Co from the precursor alone, if its residues can form solids, and its carbon graphite, with no barrier": [0.015, 0.019, 0.024, 0.03, 0.042, 0.12, 0.61], "still_changing_in_the_last_cycle": "75 to 100 °C", "earlier_cycles_that_did_grow_where_the_last_doesn't,_if_ten_or_more": {"100 °C": 31, "125 °C": 13, "325 °C": 21}, "C left in broken ligands by its first dose": [0, 0, 0, 0, 0, 0, 0], "at_325_°C_where_the_cycles_give_no_growth": {"left_on_each_nm2": {"Co(CO)*": 5.4, "Co*": 5.0}, "most_limiting_step": "CO* → CO(g), in the dose and purge of Co2(CO)8. Its barrier on the bare face is 1.39 eV. Made ten times faster both ways, it raises the growth a few cycles later from 0.097 to 0.39, the most of 6 tried that pile up no residue. Over the last 20 of 200 more cycles the mean growth is 0.39 with that haste, and 0.096 without."}}, "rev-vdW-DF2, if every adsorbate crowds every other": {"50 °C": "no growth of CoSi2, with solid SiO2 favoured", "75 to 175 °C": "no growth of CoSi2", "200 to 650 °C": "unlimited growth, off the film's composition"}, "rev-vdW-DF2, if a metal atom can join or leave the film with one halogen, as at a kink": {"50 °C": "no growth of CoSi2, with solid SiO2 favoured", "75 to 200 °C": "no growth of CoSi2", "225 to 650 °C": "unlimited growth, off the film's composition, with solid C favoured"}}, "one_simulated_cycle": {"about": "Cycle 100 of rev-vdW-DF2's simulation at 225 °C, on each nm². Only the largest amounts are given.", "doses": [{"dose": "Co2(CO)8", "gases_given_off_less_taken_up": {"CO(g)": 1.7, "Co(CO)4(g)": -0.42}, "left_after_its_purge": {"Co(CO)*": 5.6, "Co*": 5.0, "CoCl*": 5.0}, "change_in_solids": {"Co(s)": 0.42}}, {"dose": "Si2Cl6", "gases_given_off_less_taken_up": {}, "left_after_its_purge": {"Co(CO)*": 5.6, "Co*": 5.0, "CoCl*": 5.0}, "change_in_solids": {}}, {"dose": "H2", "gases_given_off_less_taken_up": {}, "left_after_its_purge": {"Co(CO)*": 5.6, "Co*": 5.0, "CoCl*": 5.0}, "change_in_solids": {}}]}, "simulated_window_up_to_400_°C": {"rev-vdW-DF2": "none", "r²SCAN+rVV10": "none", "optB88-vdW": "none", "RPBE": "none", "agreement": "No functional has one.", "rev-vdW-DF2, if every adsorbate crowds every other": "none", "rev-vdW-DF2, if a metal atom can join or leave the film with one halogen, as at a kink": "none"}}